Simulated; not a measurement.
{"formula": "Au2In3Al", "space_group": "P-4m2", "property": "Mössbauer parameters", "of": {"nucleus": "197Au"}, "method": {"name": "r²SCAN", "program": "dft", "known_error": "Those of linear gold(I) were 11 to 38% too small, and those of square-planar gold(III) up to 1.9 mm/s off, most of all where the measured one is near zero."}, "notes": ["Spin–orbit coupling is left out, which can move the gradients at and beside Au and In. In our tests it moved some heavy elements' by next to nothing, and Bi's in Bi₂Se₃ by over half.", "The line was fitted to shifts from −1.47 to +2.45 mm/s, so one outside that range may be further off."], "values": {"sites": {"Au": {"isomer_shift_mm_per_s": null, "quadrupole_splitting_mm_per_s": -0.18, "Vzz_1e21_V_per_m2": -1.67, "asymmetry": 0.42, "Vzz_axis": "at right angles to c"}}}, "structure": {"cell": {"a": 4.547, "c": 6.436}, "sites": [["Au", "2g", 0, 0.5, 0.2673], ["In", "1a", 0, 0, 0], ["In", "1b", 0.5, 0.5, 0], ["In", "1c", 0.5, 0.5, 0.5], ["Al", "1d", 0, 0, 0.5]], "relaxed_in": "r²SCAN", "starting_structure": "a calculated one from the Open Quantum Materials Database"}, "ground_state": {"method": "r²SCAN", "program": "dft", "energy_above_hull_meV_per_atom": 51, "magnetic_order": "none"}, "notes_on_the_results": {"notes": ["The parameters are for atoms at rest. Velocities are for the γ ray of 77.3 keV. The splitting has the sign of eQVzz, for the ground level's tabulated quadrupole moment Q of +547 mb (Stone, IAEA, INDC(NDS)-0833, 2021).", "At Au the isomer shift comes out as +4.16 mm/s.", "At Au, a coarser mesh of k-points changes the quadrupole splitting by 0.02 mm/s.", "By Löwdin's projections in the DFT code, Au's d orbitals hold 9.57 electrons, and dxy + dx²−y² − (dxz + dyz)/2 − dz² is +0.01, with z along the axis of Vzz. These counts move charge from anions to cations, so they compare only between sites with like neighbours, and to about 0.03 electron. A positive imbalance makes Vzz more positive, but uneven p orbitals, which aren't counted, often outweigh it.", "The isomer shift is against a source in Pt, from the density at the nucleus by a straight line that is fitted to the measured shifts of 12 sites. It misses those by nearly a fifth of their range, so the shift isn't given as a value."]}, "run_times": {"this_property": ["r²SCAN single point with electric field gradients (6 atoms, 2,916 k-points): 60 s on 4 vCPUs (Intel Xeon).", "r²SCAN single point with electric field gradients on a coarser k-mesh as a check (6 atoms, 1,372 k-points): 56 s on 4 vCPUs (Intel Xeon).", "r²SCAN single point (6 atoms, 640 k-points): 17 s on 4 vCPUs (AMD EPYC).", "Together these used 8.9 vCPU-minutes."]}}